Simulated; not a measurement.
{"material": "YB₁₂ on F-terminated diamond(110)", "family": "contacts to diamond", "design": {"semiconductor": "diamond", "face": "(110)", "contact": "YB12", "termination": "F"}, "name": "YB₁₂ on F-terminated diamond(110)", "semiconductor": "diamond", "semiconductor_face": "(110)", "contact": "YB12", "contact_structure": "relaxed from COD 2310102", "contact_space_group": "Fm-3m", "spin": "none, so any magnetic order is left out", "terminating_element": "F", "segregated_element": null, "method": "Periodic cells of alternating semiconductor and contact, each with two interfaces and its own orientation of the contact, which takes the strain. The learned potential PET-MAD chose each cell's endings and arrangement. Our DFT code then relaxed all but the semiconductor's middle in r²SCAN (PAW, 480 eV). A barrier joins r²SCAN's Fermi level to the bulk's HSE06 band edges through the electrostatic potential in that middle, with spin–orbit coupling in the valence edge. It and the interface energy are means of the cell's two interfaces. The interface energy is against the bulk semiconductor and the strained contact, whose strain energy is the learned potential's, at the chemical potentials given, which are in the middle of any range that is left free, and against the pure element for any added atoms. That with no reservoir has each cell at the potentials that favour it least, of those that the two crystals allow. A relaxation has settled once its forces are under 0.12 eV/Å and the next step promises under 0.03 eV, or once they are under 0.35 eV/Å and two steps have gained under 0.03 eV.", "check_against_measurements": {"summary": "This method failed its comparison with measurements on such contacts. Against published hole barriers of 38 contacts on bare or terminated diamond, it was 0.62 eV off (root mean square), and 0.31 eV too high on average. The difference between two contacts or terminations was 0.66 eV off, which ties with the 0.67 eV of predicting none. Compounds and interface energies are unchecked. That comparison came before terminated faces were made to keep their order, and a rerun of most of those cases was no better. The calculated gap is 5.30 eV, against a measured 5.47 (as quoted by Baumann and Nemanich, Journal of Applied Physics 83, 2072, 1998). So these values are this method's, and aren't known to be a real contact's.", "properties": {}}, "notes": ["with one cell, the barrier is that of the arrangement found, and another search could give a different one", "the interface energy includes the added atoms' binding, against their own gas or crystal, so it can be negative", "every interface is clean and at 0 K; the search lets the outer 3 to 4 Å of each crystal mix, which for a reactive metal can take up most or all of the contact, as that may be only 11 Å thick", "the search is short and can miss the lowest arrangement, and the barriers have no image lowering or band bending", "the k-mesh is shifted to leave out the zone's centre, so states at a band's very edge aren't sampled; a negative barrier means that the Fermi level lies in the band, and its size is rough", "VASP supplied the band edges' small steps from the k-mesh to the true extrema, and the spin–orbit shift", "each face has one terminating atom for each of its outer atoms, and the search favoured arrangements that keep that layer on it under the contact"], "caution": "Some of these results are doubtful; see the notes after them.", "electron_barrier_eV": 0.2, "hole_barrier_eV": 5.09, "hse06_band_gap_eV": 5.3, "interface_energy_J_per_m2": -2.63, "interface_energy_with_no_reservoir_J_per_m2": -2.29, "values_are": "means over the cells", "cells_without_a_result": 0, "barrier_standard_error_eV": 0.23, "barrier_standard_error_is": "from the 0.23 eV by which such a contact's cells usually scatter", "chemical_potentials_against_the_elements_eV": {"C": 0.0, "Y": -1.74, "B": -0.14}, "cells": [{"contact_face": "(100)", "contact_strains_percent": [0.9, -4.9], "area_angstrom2": 53.8, "formula": "C180B80F24Y8", "electron_barrier_eV": 0.2, "hole_barrier_eV": 5.09, "interface_energy_J_per_m2": -2.63, "k_mesh": [4, 4, 1], "largest_force_eV_per_angstrom": 0.253, "relaxation_settled": false, "thickest_mixed_layer_angstrom": 0.0, "contact_atoms": 88, "contact_atoms_over_3.6_angstrom_from_the_semiconductors": 88, "structure_from_the_learned_potential": {"lattice_angstrom": [[0.0, 7.121, 0.0], [-7.553, 0.0, 0.0], [-1.951, -0.194, 36.753]], "species": ["B", "B", "B", "B", "B", "B", "B", "B", "B", "B", "B", "B", "B", "B", "B", "B", "B", "B", "B", "B", "B", "B", "B", "B", "Y", "Y", "F", "F", "F", "F", "F", "F", "F", "F", "F", "F", "F", "F", "C", "C", "C", "C", "C", "C", "C", "C", "C", "C", "C", "C", "C", "C", "C", "C", "C", "C", "C", "C", "C", "C", "C", "C", "C", "C", "C", "C", "C", "C", "C", "C", "C", "C", "C", "C", "C", "C", "C", "C", "C", "C", "C", "C", "C", "C", "C", "C", "C", "C", "C", "C", "C", "C", "C", "C", "C", "C", "C", "C", "C", "C", "C", "C", "C", "C", "C", "C", "C", "C", "C", "C", "C", "C", "C", "C", "C", "C", "C", "C", "C", "C", "C", "C", "C", "C", "C", "C", "C", "C", "C", "C", "C", "C", "C", "C", "C", "C", "C", "C", "C", "C", "C", "C", "C", "C", "C", "C", "C", "C", "C", "C", "C", "C", "C", "C", "C", "C", "C", "C", "C", "C", "C", "C", "C", "C", "C", "C", "C", "C", "C", "C", "C", "C", "C", "C", "C", "C", "C", "C", "C", "C", "C", "C", "C", "C", "C", "C", "C", "C", "C", "C", "C", "C", "C", "C", "C", "C", "C", "C", "C", "C", "C", "C", "C", "C", "C", "C", "C", "C", "C", "C", "C", "C", "C", "C", "C", "C", "C", "C", "F", "F", "F", "F", "F", "F", "F", "F", "F", "F", "F", "F", "Y", "Y", "B", "B", "B", "B", "B", "B", "B", "B", "B", "B", "B", "B", "B", "B", "B", "B", "B", "B", "B", "B", "B", "B", "B", "B", "Y", "Y", "B", "B", "B", "B", "B", "B", "B", "B", "B", "B", "B", "B", "B", "B", "B", "B", "B", "B", "B", "B", "B", "B", "B", "B", "Y", "Y", "B", "B", "B", "B", "B", "B", "B", "B"], "cartesian_positions_angstrom": [[-5.585, 3.564, -16.024], [-5.584, 0.875, -16.019], [-1.809, -0.021, -15.805], [-1.809, 4.457, -15.802], [-0.672, 5.78, -15.833], [-2.947, 5.778, -15.835], [-4.554, 2.219, -15.652], [-6.618, 2.219, -15.654], [-5.587, 4.781, -14.855], [-5.586, 6.776, -14.851], [-7.012, 5.78, -14.696], [-4.162, 5.777, -14.696], [-1.813, 1.02, -14.398], [-1.814, 3.411, -14.398], [-3.382, 2.221, -14.298], [-0.243, 2.218, -14.301], [-3.403, 0.744, -13.544], [-3.392, 3.691, -13.532], [-0.231, 0.748, -13.537], [-0.228, 3.69, -13.54], [-4.626, 4.844, -13.334], [-6.545, 4.841, -13.334], [-6.547, 6.716, -13.333], [-4.631, 6.712, -13.328], [-1.806, 5.776, -13.101], [-5.586, 2.216, -12.812], [-5.046, 3.147, -10.677], [-6.295, 1.301, -10.674], [-2.52, 6.71, -10.673], [-1.255, 4.868, -10.657], [-3.785, 1.316, -10.664], [-7.571, 3.133, -10.656], [-2.507, 3.152, -10.652], [-1.28, 1.277, -10.644], [-3.783, 4.859, -10.615], [-7.547, 6.708, -10.625], [-6.282, 4.839, -10.602], [-5.044, 6.725, -10.608], [-5.042, 2.636, -9.381], [-3.782, 1.813, -9.385], [-6.299, 1.81, -9.378], [-0.008, 2.633, -9.38], [-2.52, 2.64, -9.389], [-1.266, 1.799, -9.386], [-2.519, 6.203, -9.386], [-1.261, 5.376, -9.375], [-3.778, 5.378, -9.362], [-7.554, 6.2, -9.363], [-6.293, 5.372, -9.356], [-5.038, 6.204, -9.358], [-2.521, 0.014, -8.187], [-5.036, 3.579, -8.189], [-3.779, 0.879, -8.188], [-2.521, 3.571, -8.19], [-1.264, 0.875, -8.182], [-1.263, 4.431, -8.19], [-6.294, 0.874, -8.18], [-7.554, 3.575, -8.185], [-0.003, 0.013, -8.174], [-3.777, 4.437, -8.179], [-5.035, 0.013, -8.174], [-6.297, 4.438, -8.174], [-5.038, 2.668, -6.924], [-6.298, 1.785, -6.921], [-0.003, 2.669, -6.923], [-3.777, 1.784, -6.925], [-1.26, 5.342, -6.926], [-2.518, 2.67, -6.924], [-2.52, 6.226, -6.92], [-0.002, 6.226, -6.916], [-1.262, 1.782, -6.919], [-3.781, 5.342, -6.918], [-6.295, 5.34, -6.916], [-5.039, 6.231, -6.915], [-5.036, 3.563, -5.662], [-2.519, 3.561, -5.662], [-3.778, 0.889, -5.664], [-6.294, 4.449, -5.66], [-6.297, 0.891, -5.661], [-0.001, 3.566, -5.662], [-7.554, 0.003, -5.662], [-1.26, 0.886, -5.664], [-2.519, 0.003, -5.662], [-1.261, 4.447, -5.666], [-3.777, 4.45, -5.657], [-5.04, 0.005, -5.662], [-1.26, 5.343, -4.406], [0.0, 6.231, -4.404], [-1.259, 1.78, -4.405], [-6.294, 5.342, -4.401], [-2.52, 6.231, -4.403], [-0.001, 2.671, -4.404], [-2.517, 2.669, -4.401], [-3.775, 1.78, -4.403], [-5.034, 2.667, -4.403], [-6.296, 1.782, -4.402], [-3.777, 5.343, -4.399], [-5.035, 6.232, -4.404], [0.0, 0.0, -3.147], [-1.259, 4.451, -3.147], [0.0, 3.561, -3.147], [-1.259, 0.89, -3.147], [-5.036, 0.0, -3.147], [-6.294, 4.451, -3.147], [-5.036, 3.561, -3.147], [-6.294, 0.89, -3.147], [-2.518, 0.0, -3.147], [-3.777, 4.451, -3.147], [-2.518, 3.561, -3.147], [-3.777, 0.89, -3.147], [-6.294, 1.78, -1.888], [0.0, 6.231, -1.888], [-6.294, 5.341, -1.888], [0.0, 2.67, -1.888], [-3.777, 1.78, -1.888], [-5.036, 6.231, -1.888], [-3.777, 5.341, -1.888], [-5.036, 2.67, -1.888], [-1.259, 1.78, -1.888], [-2.518, 6.231, -1.888], [-1.259, 5.341, -1.888], [-2.518, 2.67, -1.888], [-5.036, 3.561, -0.629], [-6.294, 0.89, -0.629], [-5.036, 0.0, -0.629], [-6.294, 4.451, -0.629], [-2.518, 3.561, -0.629], [-3.777, 0.89, -0.629], [-2.518, 0.0, -0.629], [-3.777, 4.451, -0.629], [0.0, 3.561, -0.629], [-1.259, 0.89, -0.629], [0.0, 0.0, -0.629], [-1.259, 4.451, -0.629], [-3.777, 5.341, 0.629], [-5.036, 2.67, 0.629], [-3.777, 1.78, 0.629], [-5.036, 6.231, 0.629], [-1.259, 5.341, 0.629], [-2.518, 2.67, 0.629], [-1.259, 1.78, 0.629], [-2.518, 6.231, 0.629], [-6.294, 5.341, 0.629], [-7.553, 2.67, 0.629], [-6.294, 1.78, 0.629], [-7.553, 6.231, 0.629], [-2.518, 0.0, 1.888], [-3.777, 4.451, 1.888], [-2.518, 3.561, 1.888], [-3.777, 0.89, 1.888], [0.0, 0.0, 1.888], [-1.259, 4.451, 1.888], [0.0, 3.561, 1.888], [-1.259, 0.89, 1.888], [-5.036, 0.0, 1.888], [-6.294, 4.451, 1.888], [-5.036, 3.561, 1.888], [-6.294, 0.89, 1.888], [-1.259, 1.78, 3.147], [-2.518, 6.231, 3.147], [-1.259, 5.341, 3.147], [-2.518, 2.67, 3.147], [-6.294, 1.78, 3.147], [-7.553, 6.231, 3.147], [-6.294, 5.341, 3.147], [-7.553, 2.67, 3.147], [-3.777, 1.78, 3.147], [-5.036, 6.231, 3.147], [-3.777, 5.341, 3.147], [-5.036, 2.67, 3.147], [-6.296, 4.45, 4.411], [-2.516, -0.001, 4.4], [-3.776, 4.453, 4.403], [-7.554, 3.566, 4.404], [-2.518, 3.566, 4.403], [-5.033, 0.002, 4.4], [-5.037, 3.568, 4.4], [-1.26, 0.891, 4.404], [-1.26, 4.454, 4.407], [-3.772, 0.892, 4.403], [-6.29, 0.895, 4.404], [0.004, 0.005, 4.4], [-2.52, 6.231, 5.654], [0.001, 6.23, 5.66], [-5.036, 6.234, 5.656], [-3.78, 5.343, 5.663], [-1.261, 5.35, 5.668], [-1.257, 1.79, 5.66], [0.002, 2.669, 5.653], [-5.035, 2.678, 5.662], [-2.519, 2.671, 5.656], [-6.292, 1.792, 5.658], [-6.294, 5.351, 5.659], [-3.781, 1.79, 5.664], [-5.035, 0.019, 6.911], [-2.516, 0.021, 6.906], [-2.523, 3.574, 6.918], [0.0, 3.574, 6.908], [0.002, 0.027, 6.917], [-6.29, 0.883, 6.925], [-3.779, 4.434, 6.923], [-1.259, 0.882, 6.927], [-5.031, 3.573, 6.922], [-6.289, 4.43, 6.926], [-3.775, 0.875, 6.929], [-1.259, 4.428, 6.925], [-5.031, 6.208, 8.089], [-2.523, 6.208, 8.084], [0.005, 2.645, 8.1], [0.006, 6.207, 8.095], [-3.779, 5.372, 8.112], [-6.291, 5.384, 8.111], [-2.517, 2.654, 8.118], [-5.038, 2.643, 8.114], [-3.774, 1.821, 8.136], [-1.259, 5.39, 8.106], [-1.261, 1.821, 8.133], [-6.294, 1.81, 8.138], [-2.511, 6.788, 9.31], [-5.025, 6.782, 9.311], [-7.536, 3.206, 9.343], [-5.045, 3.203, 9.358], [0.005, 6.786, 9.355], [-2.507, 3.22, 9.36], [-3.787, 4.913, 9.396], [-1.255, 1.37, 9.424], [-6.311, 1.362, 9.434], [-1.26, 4.928, 9.431], [-6.294, 4.92, 9.431], [-3.784, 1.374, 9.471], [-7.535, 5.568, 11.468], [-3.758, 2.031, 11.981], [-2.732, 6.496, 12.138], [-4.773, 6.492, 12.138], [-4.788, 4.666, 12.147], [-2.728, 4.673, 12.147], [-6.008, 0.52, 12.303], [-1.501, 3.524, 12.301], [-6.018, 3.52, 12.297], [-1.504, 0.527, 12.296], [-7.536, 3.47, 13.055], [-7.534, 0.56, 13.048], [-6.209, 2.023, 13.135], [-1.308, 2.025, 13.137], [-3.758, 6.873, 13.485], [-3.758, 4.297, 13.485], [-2.58, 5.586, 13.618], [-4.937, 5.583, 13.617], [-7.534, 4.586, 14.462], [-7.534, 6.583, 14.464], [-5.139, 2.022, 14.504], [-3.756, 0.946, 14.625], [-3.758, 3.102, 14.63], [-2.378, 2.024, 14.506], [-1.375, 5.587, 14.799], [-6.14, 5.589, 14.794], [-7.534, 2.026, 15.862], [-3.757, 5.586, 15.908], [-2.4, 3.111, 15.861], [-6.369, 6.889, 15.896], [-5.111, 0.936, 15.859], [-1.144, 4.281, 15.895], [-5.118, 3.111, 15.859], [-1.143, 6.89, 15.895], [-2.402, 0.936, 15.862], [-6.371, 4.288, 15.898], [-3.76, 3.298, 17.048], [-7.535, 6.767, 17.212], [-3.758, 0.751, 17.051], [-7.535, 4.404, 17.213], [-2.55, 2.025, 17.21], [-6.236, 5.587, 17.103], [-4.968, 2.024, 17.208], [-1.282, 5.586, 17.098], [-3.757, 4.474, 18.304], [-7.534, 0.828, 18.46], [-3.756, 6.694, 18.307], [-7.534, 3.221, 18.464], [-5.098, 5.585, 18.395], [-1.294, 2.024, 18.346], [-2.416, 5.584, 18.394], [-6.221, 2.024, 18.347], [-7.534, 5.586, 19.554], [-3.757, 2.023, 19.594], [-2.545, 6.845, 19.649], [-6.18, 3.113, 19.673], [-4.967, 4.323, 19.648], [-1.332, 0.932, 19.671], [-4.97, 6.846, 19.647], [-1.336, 3.114, 19.671], [-2.55, 4.325, 19.651], [-6.183, 0.936, 19.675]]}, "structure_relaxed_in_r2scan": {"lattice_angstrom": [[0.0, 7.121, 0.0], [-7.553, 0.0, 0.0], [-1.953, -0.193, 37.424]], "species": ["B", "B", "B", "B", "B", "B", "B", "B", "B", "B", "B", "B", "B", "B", "B", "B", "B", "B", "B", "B", "B", "B", "B", "B", "Y", "Y", "F", "F", "F", "F", "F", "F", "F", "F", "F", "F", "F", "F", "C", "C", "C", "C", "C", "C", "C", "C", "C", "C", "C", "C", "C", "C", "C", "C", "C", "C", "C", "C", "C", "C", "C", "C", "C", "C", "C", "C", "C", "C", "C", "C", "C", "C", "C", "C", "C", "C", "C", "C", "C", "C", "C", "C", "C", "C", "C", "C", "C", "C", "C", "C", "C", "C", "C", "C", "C", "C", "C", "C", "C", "C", "C", "C", "C", "C", "C", "C", "C", "C", "C", "C", "C", "C", "C", "C", "C", "C", "C", "C", "C", "C", "C", "C", "C", "C", "C", "C", "C", "C", "C", "C", "C", "C", "C", "C", "C", "C", "C", "C", "C", "C", "C", "C", "C", "C", "C", "C", "C", "C", "C", "C", "C", "C", "C", "C", "C", "C", "C", "C", "C", "C", "C", "C", "C", "C", "C", "C", "C", "C", "C", "C", "C", "C", "C", "C", "C", "C", "C", "C", "C", "C", "C", "C", "C", "C", "C", "C", "C", "C", "C", "C", "C", "C", "C", "C", "C", "C", "C", "C", "C", "C", "C", "C", "C", "C", "C", "C", "C", "C", "C", "C", "C", "C", "C", "C", "C", "C", "C", "C", "F", "F", "F", "F", "F", "F", "F", "F", "F", "F", "F", "F", "Y", "Y", "B", "B", "B", "B", "B", "B", "B", "B", "B", "B", "B", "B", "B", "B", "B", "B", "B", "B", "B", "B", "B", "B", "B", "B", "Y", "Y", "B", "B", "B", "B", "B", "B", "B", "B", "B", "B", "B", "B", "B", "B", "B", "B", "B", "B", "B", "B", "B", "B", "B", "B", "Y", "Y", "B", "B", "B", "B", "B", "B", "B", "B"], "cartesian_positions_angstrom": [[-5.585, 3.508, -16.324], [-5.585, 0.946, -16.323], [-1.808, -0.049, -16.189], [-1.808, 4.502, -16.189], [-0.623, 5.787, -16.223], [-2.993, 5.787, -16.222], [-4.378, 2.227, -16.123], [-6.792, 2.227, -16.123], [-5.585, 4.734, -15.156], [-5.585, 6.841, -15.155], [-6.988, 5.788, -15.068], [-4.181, 5.787, -15.068], [-1.808, 1.002, -14.757], [-1.808, 3.452, -14.756], [-3.286, 2.227, -14.75], [-0.33, 2.227, -14.75], [-3.365, 0.762, -13.975], [-3.366, 3.692, -13.974], [-0.251, 0.762, -13.974], [-0.251, 3.692, -13.974], [-4.559, 4.838, -13.683], [-6.611, 4.839, -13.683], [-6.611, 6.736, -13.683], [-4.558, 6.736, -13.683], [-1.809, 5.787, -13.796], [-5.584, 2.226, -13.775], [-5.03, 3.146, -10.646], [-6.293, 1.314, -10.648], [-2.528, 6.712, -10.634], [-1.254, 4.874, -10.641], [-3.767, 1.3, -10.632], [-7.557, 3.154, -10.626], [-2.514, 3.151, -10.623], [-1.262, 1.302, -10.627], [-3.791, 4.864, -10.619], [-7.548, 6.709, -10.617], [-6.291, 4.855, -10.607], [-5.042, 6.722, -10.604], [-5.034, 2.643, -9.393], [-3.776, 1.807, -9.387], [-6.293, 1.809, -9.393], [0.001, 2.643, -9.384], [-2.517, 2.642, -9.38], [-1.258, 1.807, -9.382], [-2.521, 6.204, -9.384], [-1.261, 5.37, -9.385], [-3.78, 5.368, -9.376], [-7.553, 6.202, -9.375], [-6.295, 5.366, -9.37], [-5.038, 6.206, -9.37], [-2.518, 0.014, -8.185], [-5.037, 3.573, -8.188], [-3.778, 0.879, -8.184], [-2.518, 3.571, -8.182], [-1.259, 0.878, -8.183], [-1.259, 4.436, -8.186], [-6.295, 0.878, -8.188], [-7.553, 3.571, -8.183], [-0.001, 0.012, -8.181], [-3.777, 4.438, -8.181], [-5.036, 0.013, -8.178], [-6.295, 4.438, -8.178], [-5.036, 2.67, -6.927], [-6.295, 1.781, -6.927], [-0.0, 2.67, -6.924], [-3.777, 1.78, -6.925], [-1.26, 5.341, -6.925], [-2.518, 2.67, -6.923], [-2.518, 6.231, -6.925], [-0.0, 6.231, -6.922], [-1.259, 1.78, -6.924], [-3.777, 5.341, -6.923], [-6.295, 5.34, -6.921], [-5.036, 6.232, -6.921], [-5.036, 3.56, -5.666], [-2.518, 3.56, -5.665], [-3.777, 0.891, -5.666], [-6.294, 4.451, -5.664], [-6.294, 0.89, -5.666], [-0.0, 3.56, -5.665], [-7.554, 0.0, -5.665], [-1.259, 0.891, -5.665], [-2.518, 0.0, -5.666], [-1.259, 4.451, -5.665], [-3.777, 4.451, -5.665], [-5.036, -0.001, -5.664], [-1.259, 5.341, -4.406], [0.0, 6.232, -4.406], [-1.259, 1.78, -4.405], [-6.294, 5.34, -4.405], [-2.518, 6.231, -4.406], [0.0, 2.671, -4.406], [-2.518, 2.67, -4.405], [-3.777, 1.78, -4.406], [-5.036, 2.67, -4.406], [-6.295, 1.78, -4.406], [-3.777, 5.341, -4.406], [-5.036, 6.231, -4.405], [0.0, 0.0, -3.147], [-1.259, 4.451, -3.147], [0.0, 3.561, -3.147], [-1.259, 0.89, -3.147], [-5.036, 0.0, -3.147], [-6.294, 4.451, -3.147], [-5.036, 3.561, -3.147], [-6.294, 0.89, -3.147], [-2.518, 0.0, -3.147], [-3.777, 4.451, -3.147], [-2.518, 3.561, -3.147], [-3.777, 0.89, -3.147], [-6.294, 1.78, -1.888], [0.0, 6.231, -1.888], [-6.294, 5.341, -1.888], [0.0, 2.67, -1.888], [-3.777, 1.78, -1.888], [-5.036, 6.231, -1.888], [-3.777, 5.341, -1.888], [-5.036, 2.67, -1.888], [-1.259, 1.78, -1.888], [-2.518, 6.231, -1.888], [-1.259, 5.341, -1.888], [-2.518, 2.67, -1.888], [-5.036, 3.561, -0.629], [-6.294, 0.89, -0.629], [-5.036, 0.0, -0.629], [-6.294, 4.451, -0.629], [-2.518, 3.561, -0.629], [-3.777, 0.89, -0.629], [-2.518, 0.0, -0.629], [-3.777, 4.451, -0.629], [0.0, 3.561, -0.629], [-1.259, 0.89, -0.629], [0.0, 0.0, -0.629], [-1.259, 4.451, -0.629], [-3.777, 5.341, 0.629], [-5.036, 2.67, 0.629], [-3.777, 1.78, 0.629], [-5.036, 6.231, 0.629], [-1.259, 5.341, 0.629], [-2.518, 2.67, 0.629], [-1.259, 1.78, 0.629], [-2.518, 6.231, 0.629], [-6.294, 5.341, 0.629], [-7.553, 2.67, 0.629], [-6.294, 1.78, 0.629], [-7.553, 6.231, 0.629], [-2.518, 0.0, 1.888], [-3.777, 4.451, 1.888], [-2.518, 3.561, 1.888], [-3.777, 0.89, 1.888], [0.0, 0.0, 1.888], [-1.259, 4.451, 1.888], [0.0, 3.561, 1.888], [-1.259, 0.89, 1.888], [-5.036, 0.0, 1.888], [-6.294, 4.451, 1.888], [-5.036, 3.561, 1.888], [-6.294, 0.89, 1.888], [-1.259, 1.78, 3.147], [-2.518, 6.231, 3.147], [-1.259, 5.341, 3.147], [-2.518, 2.67, 3.147], [-6.294, 1.78, 3.147], [-7.553, 6.231, 3.147], [-6.294, 5.341, 3.147], [-7.553, 2.67, 3.147], [-3.777, 1.78, 3.147], [-5.036, 6.231, 3.147], [-3.777, 5.341, 3.147], [-5.036, 2.67, 3.147], [-6.295, 4.451, 4.407], [-2.518, -0.0, 4.405], [-3.777, 4.451, 4.405], [-7.554, 3.56, 4.406], [-2.518, 3.56, 4.406], [-5.036, -0.0, 4.404], [-5.036, 3.56, 4.406], [-1.259, 0.89, 4.406], [-1.259, 4.451, 4.407], [-3.777, 0.89, 4.408], [-6.295, 0.89, 4.406], [0.0, -0.001, 4.407], [-2.518, 6.231, 5.66], [0.0, 6.23, 5.666], [-5.035, 6.232, 5.661], [-3.777, 5.34, 5.662], [-1.259, 5.342, 5.666], [-1.259, 1.781, 5.665], [0.0, 2.67, 5.662], [-5.036, 2.67, 5.665], [-2.518, 2.67, 5.664], [-6.294, 1.78, 5.665], [-6.294, 5.342, 5.667], [-3.777, 1.782, 5.669], [-5.036, 0.012, 6.916], [-2.518, 0.012, 6.915], [-2.519, 3.571, 6.922], [-0.0, 3.573, 6.919], [0.0, 0.014, 6.926], [-6.294, 0.878, 6.926], [-3.777, 4.437, 6.92], [-1.26, 0.877, 6.924], [-5.035, 3.571, 6.923], [-6.294, 4.436, 6.928], [-3.777, 0.876, 6.932], [-1.259, 4.437, 6.927], [-5.035, 6.206, 8.107], [-2.519, 6.206, 8.105], [0.0, 2.646, 8.113], [0.001, 6.205, 8.125], [-3.777, 5.37, 8.112], [-6.294, 5.372, 8.128], [-2.518, 2.643, 8.122], [-5.037, 2.645, 8.124], [-3.778, 1.811, 8.139], [-1.259, 5.373, 8.126], [-1.259, 1.81, 8.124], [-6.295, 1.809, 8.125], [-2.525, 6.742, 9.33], [-5.025, 6.742, 9.332], [-7.552, 3.177, 9.346], [-5.048, 3.17, 9.361], [0.003, 6.719, 9.376], [-2.508, 3.167, 9.359], [-3.778, 4.882, 9.358], [-1.251, 1.317, 9.376], [-6.303, 1.316, 9.377], [-1.27, 4.89, 9.386], [-6.287, 4.885, 9.388], [-3.777, 1.34, 9.41], [-7.538, 5.596, 12.387], [-3.762, 2.033, 12.474], [-2.708, 6.538, 12.337], [-4.815, 6.538, 12.337], [-4.815, 4.65, 12.337], [-2.709, 4.65, 12.337], [-6.003, 0.562, 12.624], [-1.52, 3.505, 12.624], [-6.003, 3.506, 12.624], [-1.52, 0.562, 12.624], [-7.538, 3.325, 13.392], [-7.538, 0.744, 13.393], [-6.13, 2.034, 13.418], [-1.393, 2.034, 13.418], [-3.762, 6.788, 13.726], [-3.762, 4.4, 13.726], [-2.436, 5.594, 13.744], [-5.087, 5.594, 13.745], [-7.538, 4.412, 14.811], [-7.538, 6.777, 14.811], [-5.061, 2.034, 14.781], [-3.762, 0.854, 14.879], [-3.762, 3.213, 14.879], [-2.462, 2.034, 14.781], [-1.27, 5.594, 14.902], [-6.253, 5.594, 14.903], [-7.538, 2.033, 16.073], [-3.762, 5.594, 16.101], [-2.439, 3.133, 16.12], [-6.334, 6.852, 16.145], [-5.084, 0.934, 16.12], [-1.189, 4.336, 16.145], [-5.084, 3.133, 16.12], [-1.189, 6.852, 16.145], [-2.439, 0.933, 16.12], [-6.335, 4.335, 16.145], [-3.762, 3.299, 17.371], [-7.538, 6.755, 17.469], [-3.762, 0.768, 17.371], [-7.538, 4.433, 17.47], [-2.546, 2.033, 17.489], [-6.232, 5.594, 17.4], [-4.978, 2.033, 17.489], [-1.291, 5.594, 17.401], [-3.762, 4.508, 18.564], [-7.538, 0.832, 18.685], [-3.762, 6.68, 18.565], [-7.538, 3.235, 18.686], [-5.108, 5.594, 18.689], [-1.279, 2.033, 18.582], [-2.415, 5.594, 18.69], [-6.244, 2.033, 18.582], [-7.538, 5.594, 19.882], [-3.762, 2.033, 19.839], [-2.568, 6.85, 19.937], [-6.195, 3.128, 19.938], [-4.954, 4.338, 19.937], [-1.327, 0.939, 19.939], [-4.955, 6.849, 19.937], [-1.328, 3.127, 19.939], [-2.569, 4.338, 19.937], [-6.196, 0.939, 19.938]]}}], "notes_on_the_results": {"notes": ["the relaxation of cell 1 stopped before it had settled, so those values aren't a fully relaxed interface's", "at electron barriers under 0.36 eV the Fermi level is inside r²SCAN's own conduction band, whose electrons may hold the barrier up", "the search could add or remove atoms at the chemical potentials given, as if from a reservoir, and the interface energy includes what that gained; had the two crystals been their only source, with pure elements left over, the same cells would give −2.29 J/m², or less if those elements reacted in turn"]}, "run_times": ["structure search with the learned potential PET-MAD, 3 runs (186 to 292 atoms): 1,895 to 2,621 s each on 16 vCPUs (AMD EPYC).", "r²SCAN relaxation in our DFT code (292 atoms): 888 s on 16 vCPUs (AMD EPYC).", "r²SCAN single point in our DFT code (292 atoms): 1,057 s on 16 vCPUs (AMD EPYC)."]}